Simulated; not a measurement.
{"fragment": "SiHCl3", "formula": "SiHCl3", "covered_by": "F*, 20 in the cell, or 14.8 a nm²", "face": "Mo₃Si(110)", "about": "Part of a network of reactions for the thermal atomic layer deposition of Mo3Si on itself. The slab was cut from the crystal at rev-vdW-DF2's lattice (a = 4.891 Å), and is 6.7 Å thick, with its lowest 44% of atoms held and Si outermost. In rev-vdW-DF2 it had the lowest surface energy of 15 endings of 5 low-index faces that aren't polar, each in its smallest cell, at chemical potentials midway between those of the film's equilibria with its two neighbouring solids. In rev-vdW-DF2's tests of this slab with Cl, CO and an adatom, a finer k-mesh than the energies' moved an energy of adsorption by up to 0.008 eV (0.5%), a wider cell (where the site was the same) by 0.005 eV (0.3%), and more held layers by 0.05 eV (3.1%), where the percentages are of those energies' mean size.", "method": "Plane-wave PAW DFT in our DFT code. rev-vdW-DF2 made the structures and vibrations, from starts that learned potentials proposed, and r²SCAN+rVV10, optB88-vdW and RPBE are single points on those structures. optB88-vdW is close kin to rev-vdW-DF2, so their agreement shows little. RPBE has no dispersion, so it binds large fragments too weakly, to the slab and to each other. A star marks what is adsorbed. Energies are electronic, with no zero-point energy unless they say so. PET-MAD ran with D3 dispersion. The slab is Mo48Si24, with its lowest 32 atoms held, in a cell of 1.35 nm² by 27.5 Å, with a dipole correction. Its k-mesh is 2×2 shifted for structures and 3×3 shifted for energies, which are extrapolated from a Gaussian smearing of 0.2 eV. Each energy had a search for lower electronic states. rev-vdW-DF2's also tested for a magnet, and the other methods have spin only where it found one. In a bond or a structure the slab's atoms are marked (s) and the layer's (l), and z is from the slab's highest atom under the layer alone. Atoms count as bonded within 1.22 times the sum of their covalent radii plus 0.1 Å, and hollows of different stacking aren't told apart. Wavenumbers are with the slab held still, so by the reduced mass the stretch of a bond to one of its atoms is too low, by up to about half where that atom is much the lighter. The layer is held still too, so the stretch of a heavy atom's bond to one of its light atoms can be several times too low. The layer's copies are spectators, and whatever the equation names is added to them. Every structure has that same count, which stay whole on the slab but are arranged anew, and its energy is taken against the layer alone, as its own search arranged it, which needn't be the lowest way. What is added can squeeze the spectators into the rest of a small cell, which can cost more than on a wide face at this coverage. Only a metal atom that is added, bare or in a complex, may bond to spectators, and not if one of its ligands is their like. Any other bond to one counts as another species, and so as another step. Whether such a layer would form, or last at a process's temperature, isn't tested here.", "the_layer_alone_in_rev-vdW-DF2": {"copies_by_their_bonds": {"F to 1 Mo and 1 Si": 13, "F to 1 Si": 7}, "it_rebuilds_the_face": "It moves atoms of the slab by up to about 1.2 Å."}, "known_errors": ["Against 9 binding energies of H, O and small molecules on Ru, Rh and Ir, derived from measurements, the mean absolute error was 0.33 eV (29% of the mean size) in rev-vdW-DF2, 0.49 (43%) in r²SCAN+rVV10, 0.33 (29%) in optB88-vdW and 0.29 (25%) in RPBE. In rev-vdW-DF2, all of them were too strong. RPBE's error is mostly that of NH₃ and two alkanes, which it binds too weakly or not at all. In rev-vdW-DF2, 7 differences between them of over 0.2 eV (0.61 on average) were 25% off, and 100% had the right sign. So rev-vdW-DF2 missed our pass mark (0.2 eV and 25%, with differences under 50% off and 85% right in sign). Trends between faces are barely tested. No measured case had a halogen, a precursor or a large ligand, or was on Mo or a compound.", "That check is of clean faces. Among spectators only two values were checked, water's binding among O on Ru and CO's barrier to burning among O on Rh (with 0.44 of a layer, against the measured 0.5), and the mean absolute error was 0.18 eV (20% of the mean size) in rev-vdW-DF2, 0.33 (37%) in r²SCAN+rVV10, 0.18 (21%) in optB88-vdW and 0.27 (30%) in RPBE. These are too few for a pass.", "A lower arrangement may exist. A fragment that is no step's reactant has seldom had such a start.", "Of 161 random states and tops on covered faces, a search twice as long from another seed found one lower by over 0.1 eV for 29 (18%), by 1.12 eV at most, and only a higher one for 25. It found one for 1 of the 2 that had none.", "In 14 random cases with no spin in the narrower cells, VASP's r²SCAN+rVV10 gave the saddles' heights over their two ends within 0.008 eV of this program's on average (1.0% of their mean size), and 0.04 eV at worst."], "search": "The learned potential PET-MAD relaxed 112 starts, and then 64 changes to the lowest. The starts brought the free molecule down onto the layer or into a hole in it, or took its poses from the clean face, so a lower form may lie behind a barrier. Some were set aside, as one of the slab's atoms left its site (4 starts). Another learned potential relaxed the lowest again. DFT relaxed 5 of the proposed structures.", "reaction": "SiHCl3(g) → SiHCl3*", "its_energy_eV": {"covered": {"rev-vdW-DF2": -0.31, "r²SCAN+rVV10": -0.35, "optB88-vdW": -0.46, "RPBE": 0.18, "range": "0.64 eV, 197% of their mean size (0.15 eV without RPBE)", "signs": "differ, but only by RPBE's"}, "clean": {"rev-vdW-DF2": -0.49, "r²SCAN+rVV10": -0.52, "optB88-vdW": -0.56, "RPBE": 0.21}}, "rise_from_the_clean_face_eV": {"rev-vdW-DF2": 0.18, "r²SCAN+rVV10": 0.16, "optB88-vdW": 0.1, "RPBE": -0.03, "range": "0.21 eV, 179% of their mean size (0.08 eV without RPBE)", "signs": "too near zero to tell"}, "in_rev-vdW-DF2": {"bonded": "it lies clear of the slab", "bonded_on_the_clean_face": "H to 1 Mo", "bonds_to_the_slab_Å": "none, and the nearest contact is 4.26 Å", "own_bonds_Å": {"Cl1–Si2": 2.04, "Si2–H3": 1.48, "Si2–Cl4": 2.04, "Si2–Cl5": 2.05}, "bader_charge_e": 0.03, "bader_charges_e": {"Cl1": -0.72, "Si2": 2.81, "H3": -0.62, "Cl4": -0.72, "Cl5": -0.72}, "work_function_eV": {"the_layer_alone": 6.33, "with_it": 6.12}, "wavenumbers_cm-1": "10 15 34 35 41 46 164 165 239 471 567 571 769 776 2236", "to_the_nearest_spectators_Å": ["Cl5–F(l) 3.17", "Cl1–F(l) 3.24", "Cl1–F(l) 3.31"], "structure_Å": "Cl1 0.00 0.00 3.12; Si2 -1.16 1.29 4.20; H3 -1.32 0.77 5.57; Cl4 -0.26 3.13 4.26; Cl5 -3.00 1.47 3.32; F(l) -4.45 1.39 0.51; F(l) 2.31 0.76 0.99; F(l) -2.31 -1.02 0.99"}, "notes": ["SiHCl3* is bound differently on the clean face (H to 1 Mo), so the two faces' values are of unlike states."], "notes_on_the_results": {"doubts": ["SiHCl3*, with the layer, moves an atom of the slab by about 1.17 Å, so it doesn't simply lie on the face as that was cut."]}, "run_times": ["a search for a fragment's layers with the learned potential PET-MAD (104 atoms): 5,550 s on 16 vCPUs (AMD EPYC).", "anneals by molecular dynamics, and relaxations with a learned potential, and not DFT (92 atoms): 136 s on one shared H100.", "relaxations with a learned potential, and not DFT, 2 runs (92 to 97 atoms): 2 s each on one shared H100.", "rev-vdW-DF2 relaxation of a slab in our DFT code, 10 runs (92 to 97 atoms): 87 to 414 s each on 16 vCPUs (AMD EPYC, Intel Xeon).", "rev-vdW-DF2 single point on a slab in our DFT code, with a search for lower electronic states, 6 runs (92 to 97 atoms): 38 to 585 s each on 16 vCPUs (AMD EPYC, Intel Xeon).", "a search for a fragment's poses with the learned potential PET-MAD (77 atoms): 608 s on 16 vCPUs (AMD EPYC).", "a search for a fragment's poses among spectators with the learned potential PET-MAD (97 atoms): 1,055 s on 16 vCPUs (Intel Xeon).", "r²SCAN+rVV10 single point on a slab in our DFT code, with a search for lower electronic states, 3 runs (92 to 97 atoms): 184 to 981 s each on 16 vCPUs (AMD EPYC, Intel Xeon).", "optB88-vdW single point on a slab in our DFT code, with a search for lower electronic states, 3 runs (92 to 97 atoms): 91 to 238 s each on 16 vCPUs (AMD EPYC, Intel Xeon).", "RPBE single point on a slab in our DFT code, with a search for lower electronic states, 3 runs (92 to 97 atoms): 57 to 68 s each on 16 vCPUs (AMD EPYC, Intel Xeon).", "rev-vdW-DF2 force constants of an adsorbate by finite differences in our DFT code (97 atoms): 787 s on 16 vCPUs (Intel Xeon)."]}